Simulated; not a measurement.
{"formula": "Ca2RuO4", "space_group": "Pbca", "property": "altermagnetism and spin splitting", "method": {"name": "r²SCAN", "program": "dft", "known_error": "Its classing of a given order agreed with a second analysis for all 137 antiferromagnets in our tests, and r²SCAN overstated the largest splitting by 40% in the one metal that we set against photoemission (Yang et al., arXiv:2405.12575)."}, "notes": ["In the calculated order, spins are opposed in all of the Ru–Ru pairs at 3.92 Å and in none at 5.36 Å. The real crystal's pattern can be another.", "A mean splitting is over a k-mesh with points where symmetry allows no splitting, which in our tests made it typically 5% too low, and can hide most of a small one.", "The search can miss an order that alternates from cell to cell, which would be no altermagnet. In our tests on 166 altermagnets that such a search had put below all other sorts of order, a missed one cut that lead by over 25% in a quarter of them, and lay below the altermagnet in two.", "The remaining notes are on the crystal's structure and ground state.", "r²SCAN can choose the wrong magnetic order, or give one to a crystal that really has none."], "caution": "Some of these results are doubtful; see the notes after them.", "structure": {"cell": {"a": 5.356, "b": 5.728, "c": 11.631}, "sites": [["Ca", "8c", -0.0004, 0.0675, 0.3532], ["Ru", "4a", 0, 0, 0], ["O", "8c", 0.0754, 0.0248, 0.8357], ["O", "8c", 0.1897, 0.1965, 0.5295]], "relaxed_in": "r²SCAN", "starting_structure": "a measured one from the Crystallography Open Database"}, "values": {"is_altermagnet": true, "largest_spin_moment_within_a_sphere_μB": 1.1, "wave_type": "d", "mean_splitting_in_the_top_1_eV_of_filled_states_eV": 0.001, "mean_splitting_in_the_bottom_1_eV_of_empty_states_eV": 0.006, "largest_splitting_in_those_filled_states_eV": 0.014, "is_clearly_below_other_sorts_of_order": false, "best_other_order_less_best_altermagnet_meV_per_magnetic_atom": 0.5}, "measured": ["Measured: ordered moment 1.3 μB (S-Pbca (insulating), for Ru, neutron powder diffraction).", "Measured: ordered moment 1.3 μB (for Ru, by neutron diffraction, on a powder)."], "ground_state": {"method": "r²SCAN", "program": "dft", "energy_above_hull_meV_per_atom": 21, "magnetic_order": "antiferromagnetic"}, "notes_on_the_results": {"notes": ["It is an altermagnet, of d-wave type. No translation or inversion takes one spin's atoms to the other's, but a twofold screw rotation does. So the two spins' bands are split, with a sign that changes across two surfaces through Γ. Of the orders that were searched, the best that isn't an altermagnet lies within 1 meV per Ru of it, which is too close to rank. That compares the best order of each sort on the structure and k-points of the search's rougher runs, and so leaves out what each gains by relaxing. Some planes of its magnetic atoms lie 5.8 Å apart, and with the spins reversed in every other period across those it would be no altermagnet. With no atom moved, that order lies within 1 meV per Ru of it, which is too close to rank. The energy that is given for the best other order counts that one too.", "The splittings leave out spin–orbit coupling, and are between each band and the same band of the other spin at its k-point. The largest splitting found in the top 1 eV of the filled states is 0.014 eV, between −1.01 and −1.00 eV from the valence top, at a point near k = (0.3, 0.02, 0.37). Bands are paired in order of energy, which understates a splitting where they cross. Here k is in the reciprocal axes of the conventional cell.", "The remaining notes are on the crystal's structure and ground state.", "Without a U, the gap in r²SCAN of a compound with moments on an open d shell can be several times too narrow.", "The ground state leaves out spin–orbit coupling, which is strong on Ru, and can change or remove the moments, and with them the order and any gap."]}, "run_times": {"this_property": ["r²SCAN single point, 2 runs (spin-polarised): 18 s (28 atoms, 60 k-points) and 4.8 min (56 atoms, 30 k-points) on 16 vCPUs."]}}